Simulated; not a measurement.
{"formula": "SiC", "space_group": "R3m", "property": "electronic permittivity and Born charges", "method": {"name": "HSE06 perturbation theory, with the ions held, on the structure from r²SCAN", "program": "dft", "known_error": "In our tests of HSE06 on 19 crystals without moments, the electronic permittivity was typically 2% from the measured one, and at worst 35% too low."}, "notes": ["Those differ slightly, which adds to the error of any difference between the runs, and can by itself fail a check.", "The indices and the reflectance, at normal incidence, hold well below the gap and above the vibrations, and the polarisability is by Clausius and Mossotti's relation. A single permittivity is a mean over directions, and the single index and the reflectance follow from the mean electronic permittivity. The principal indices are listed lowest first, and the birefringence is their spread.", "Tensors have x along a and y in the plane of a and b, and a Born tensor is that of the atom at its site's listed position, with a row for each direction of the field. An element's sites are numbered in the structure's order.", "The structure's stability wasn't tested in HSE06.", "The remaining notes are on the crystal's structure and ground state.", "The gap in r²SCAN is typically 20 to 30% too narrow, by our tests."], "caution": "Some of these results are doubtful; see the notes after them.", "structure": {"cell": {"a": 3.079, "c": 60.41}, "sites": [["Si", "3a", 0, 0, 0], ["Si", "3a", 0, 0, 0.0834], ["Si", "3a", 0, 0, 0.2083], ["Si", "3a", 0, 0, 0.2917], ["Si", "3a", 0, 0, 0.4584], ["Si", "3a", 0, 0, 0.5833], ["Si", "3a", 0, 0, 0.7084], ["Si", "3a", 0, 0, 0.8333], ["C", "3a", 0, 0, 0.0312], ["C", "3a", 0, 0, 0.1146], ["C", "3a", 0, 0, 0.2395], ["C", "3a", 0, 0, 0.3229], ["C", "3a", 0, 0, 0.4896], ["C", "3a", 0, 0, 0.6147], ["C", "3a", 0, 0, 0.7397], ["C", "3a", 0, 0, 0.8646]], "relaxed_in": "r²SCAN", "starting_structure": "a measured one from the Crystallography Open Database"}, "values": {"electronic_permittivity": 6.44, "refractive_index": 2.54, "principal_refractive_indices": [2.529, 2.529, 2.555], "birefringence": 0.026, "reflectance_below_the_gap": 0.189, "electronic_polarisability_Å3_per_formula_unit": 3.18, "electronic_permittivity_tensor": [[6.4, 0, 0], [0, 6.4, 0], [0, 0, 6.53]], "born_charges_e": [{"site": "Si1", "mean": 2.74, "tensor": [[2.73, 0, 0], [0, 2.73, 0], [0, 0, 2.77]]}, {"site": "Si2", "mean": 2.76, "tensor": [[2.71, 0, 0], [0, 2.71, 0], [0, 0, 2.87]]}, {"site": "Si3", "mean": 2.74, "tensor": [[2.73, 0, 0], [0, 2.73, 0], [0, 0, 2.78]]}, {"site": "Si4", "mean": 2.76, "tensor": [[2.71, 0, 0], [0, 2.71, 0], [0, 0, 2.87]]}, {"site": "Si5", "mean": 2.74, "tensor": [[2.73, 0, 0], [0, 2.73, 0], [0, 0, 2.78]]}, {"site": "Si6", "mean": 2.67, "tensor": [[2.7, 0, 0], [0, 2.7, 0], [0, 0, 2.61]]}, {"site": "Si7", "mean": 2.67, "tensor": [[2.7, 0, 0], [0, 2.7, 0], [0, 0, 2.61]]}, {"site": "Si8", "mean": 2.74, "tensor": [[2.72, 0, 0], [0, 2.72, 0], [0, 0, 2.79]]}, {"site": "C1", "mean": -2.73, "tensor": [[-2.7, 0, 0], [0, -2.7, 0], [0, 0, -2.8]]}, {"site": "C2", "mean": -2.73, "tensor": [[-2.71, 0, 0], [0, -2.71, 0], [0, 0, -2.75]]}, {"site": "C3", "mean": -2.73, "tensor": [[-2.7, 0, 0], [0, -2.7, 0], [0, 0, -2.8]]}, {"site": "C4", "mean": -2.72, "tensor": [[-2.71, 0, 0], [0, -2.71, 0], [0, 0, -2.75]]}, {"site": "C5", "mean": -2.74, "tensor": [[-2.72, 0, 0], [0, -2.72, 0], [0, 0, -2.78]]}, {"site": "C6", "mean": -2.72, "tensor": [[-2.73, 0, 0], [0, -2.73, 0], [0, 0, -2.71]]}, {"site": "C7", "mean": -2.72, "tensor": [[-2.73, 0, 0], [0, -2.73, 0], [0, 0, -2.71]]}, {"site": "C8", "mean": -2.74, "tensor": [[-2.72, 0, 0], [0, -2.72, 0], [0, 0, -2.78]]}]}, "measured": ["The measured birefringence is 0.0369, for yellow light, by interference fringes in a prism, on a nitrogen-doped crystal (Golightly, The Canadian Mineralogist, 1969).", "Measured on SiC (3C, F-43m): electronic permittivity 6.52.", "Measured on SiC (phase not stated): electronic permittivity 6.7 (approximate).", "Measured on SiC (3C (beta, cubic zinc blende), F-43m): electronic permittivity 6.49 (visible/NIR optical measurements).", "Measured on SiC (phase not stated): refractive index 2.67 (at 589 nm).", "Measured on SiC (moissanite, P63mc): refractive index 2.69 (single crystal).", "Measured on SiC (6H, P63mc): refractive index 2.8 (at 400 nm)."], "ground_state": {"method": "r²SCAN", "program": "dft", "energy_above_hull_meV_per_atom": 0, "magnetic_order": "none"}, "notes_on_the_results": {"notes": ["The field's k-mesh was a little too coarse. So HSE06's response is corrected by two thirds of the change that r²SCAN shows from that mesh to a converged one, since HSE06's electronic permittivity changed by about that share in our tests. Uncorrected, the mean electronic permittivity is 6.41."]}, "run_times": {"this_property": ["HSE06 single point (16 atoms, 25 k-points): 8 s on 16 vCPUs (AMD EPYC).", "HSE06 DFPT permittivity and Born charges with their ground state, 2 runs (16 atoms): 3.1 min (25 k-points) and 9.7 min (64 k-points) on 16 vCPUs (AMD EPYC).", "r²SCAN DFPT permittivity and Born charges with their ground state (16 atoms, 64 k-points): 25 s on 16 vCPUs (AMD EPYC).", "r²SCAN DFPT permittivity and Born charges with their ground state (16 atoms, 64 k-points, further k-points of its own for the field's response): 16 s on 16 vCPUs (AMD EPYC).", "Together these used 3.6 vCPU-hours."]}}